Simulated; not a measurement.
{"formula": "Lu2CuB4O10", "space_group": "P2_1/c", "property": "magnetic ground state among collinear orders", "method": {"name": "r²SCAN+U (U = 3 eV on Cu)", "program": "dft", "known_error": "It can choose the wrong order, or give one to a crystal that really has none, and on three antiferromagnets of divalent Cu in our tests, r²SCAN with a U made the strongest coupling 1.3 to 1.9 times the measured one. Its competing phases and elements may have used one too. Put on one zero, their energies agreed within 0.13 meV per atom in nine of ten, but about one magnetic run in fifty ended in another state."}, "notes": ["The moments are spins alone, and a site's is that within a sphere whose radius is about 0.4 of its atom's shortest bond.", "A label such as O1 counts that element's sites, in the structure's order.", "In our tests on ten oxides and oxychlorides of divalent Cu, the gap in r²SCAN with a U missed measured ones by 0.4 eV on average, and was from 1.0 too narrow to 0.4 too wide."], "caution": "Some of these results are doubtful; see the notes after them.", "values": {"magnetic_order": "ferromagnetic", "kind_of_order_is_decided_in_this_method": false, "net_moment_μB_per_formula_unit": 1.0, "magnetisation_T": 0.078, "site_moments_μB": {"Cu": 0.71, "O1": 0.06, "O3": 0.05}, "list_of_orders": [{"order": "spins opposed in none of the Cu–Cu pairs at 4.52 Å, all at 5.86 Å and none at 7.18 Å", "energy_meV_per_magnetic_atom": 0.0}, {"order": "spins opposed in none of the Cu–Cu pairs at 4.52 Å, half at 5.86 Å and all at 7.18 Å", "energy_meV_per_magnetic_atom": 0.0}, {"order": "spins opposed in none of the Cu–Cu pairs at 4.52 Å, half at 5.86 Å and none at 7.18 Å", "energy_meV_per_magnetic_atom": 0.0}, {"order": "parallel spins", "energy_meV_per_magnetic_atom": 0}, {"order": "spins opposed in all of the Cu–Cu pairs at 4.52 Å, half at 5.86 Å and none at 7.18 Å", "energy_meV_per_magnetic_atom": 0.2}]}, "structure": {"cell": {"a": 4.52, "b": 7.176, "c": 9.256, "beta": 89.82}, "sites": [["Lu", "4e", 0.0023, 0.1025, 0.3354], ["Cu", "2a", 0, 0, 0], ["B", "4e", 0.4641, 0.7311, 0.9196], ["B", "4e", 0.469, 0.097, 0.8368], ["O", "4e", 0.2145, 0.5902, 0.6663], ["O", "4e", 0.2328, 0.6087, 0.96], ["O", "4e", 0.3218, 0.5903, 0.3604], ["O", "4e", 0.3361, 0.1643, 0.6987], ["O", "4e", 0.3517, 0.2199, 0.9526]], "relaxed_in": "r²SCAN+U (U = 3 eV on Cu)", "starting_structure": "a measured one from the Crystallography Open Database"}, "ground_state": {"method": "r²SCAN+U", "program": "dft", "energy_above_hull_meV_per_atom": 0}, "notes_on_the_results": {"notes": ["By their coarse meshes of k-points, the list's energies can be several meV off.", "The lowest orders that were compared lie within 1 meV per magnetic atom of each other, so in this method the crystal would order only below about 10 K, if at all, unless other pairs of spins couple more strongly.", "The magnetic order is undecided, since the lowest states are too close to rank with confidence. One of them has opposed spins and no net moment, and the values are for another.", "This is the lowest state found from nine collinear starts. The list's distances and energies, per Cu, are from rougher runs with fewer k-points, on the structure relaxed from parallel spins. With the full k-points, and relaxed only where that promised a gain, the best other state lies within 0.1 meV per Cu of it. The list leaves out further states, from +0.2 up.", "The electrons with a U may settle in several states, and this is the lowest that a search found in this cell."]}}